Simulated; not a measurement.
{"formula": "Ti4Pd", "space_group": "I4/mmm", "property": "magnetic moments under pressure", "method": {"name": "r²SCAN, from cells of slightly less and more volume with the shape and atoms relaxed, at 0 K", "program": "dft", "known_error": "In our tests of r²SCAN on three strongly magnetic metals, the net moment's fall with pressure was within 12% of the measured one in two of them, but three times too small in YFe₂, and in 29 crystals whose d ln m/d ln V was 1 or more, another meta-GGA found no magnetic order in half, and typically differed by a factor of two in the rest."}, "notes": ["The remaining notes are on the crystal's structure and ground state.", "r²SCAN can give a metal moments that are too large, or that the real one lacks, and can choose the wrong order."], "caution": "The crystal's structure or ground state is in some doubt; see the notes after the results.", "values": {"log_moment_slope_with_log_volume": 2.38, "hydrostatic_bulk_modulus_GPa": 126}, "structure": {"cell": {"a": 3.168, "c": 16.468}, "sites": [["Ti", "4e", 0, 0, 0.1977], ["Ti", "4e", 0, 0, 0.4031], ["Pd", "2a", 0, 0, 0]], "relaxed_in": "r²SCAN", "starting_structure": "a calculated one from the Materials Project"}, "ground_state": {"method": "r²SCAN", "program": "dft", "energy_above_hull_meV_per_atom": 39, "magnetic_order": "antiferromagnetic"}, "notes_on_the_results": {"notes": ["With 2% less and more volume (steps of 0.02 in ln V), and the shape and atoms relaxed, in the same magnetic order, the pressure changes by +2.62 and −2.41 GPa, which is a bulk modulus of 126 GPa. Each 1% of volume changes a by 0.31% and c by 0.37%.", "The integral of the spin density's size, which is 0.50 μB per atom, changes by −4.58% when squeezed and by +4.94% when stretched, so d ln m/d ln V is 2.38.", "The remaining notes are on the crystal's structure and ground state.", "The crystal's relaxation moved far from the starting structure.", "In its magnetic order, a distortion strains the crystal by up to 0.7%, which is averaged out in the structure that is given."]}, "run_times": {"this_property": ["r²SCAN relaxation in a fixed cell, 8 runs (10 atoms, 540 k-points, spin-polarised): from 16 s (1 step) to 73 s (3 steps) on 16 vCPUs, summing to 4.4 min."]}}